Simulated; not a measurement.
{"formula": "Ga2O3", "space_group": "R-3c", "property": "point defect", "of": {"defect": "Al on Ga's site"}, "method": {"name": "r²SCAN supercell at one k-point, searched from several starting structures in PBEsol, relaxed in VASP, given its energies by single points in our DFT code, corrected for its size, and set against HSE06's band edges, with VASP's changes of energy in a larger supercell of 190 atoms", "program": "VASP 6.6.1 for the supercells' structures, with our DFT code for their energies, our DFT code for the band edges and the permittivity, and pydefect 0.10.1 for the correction", "known_error": "This sort of defect wasn't checked systematically, but donors' levels deeper than 0.1 eV were 0.4 eV from measured ones on average, and anion vacancies' 0.6 eV, and localised holes were up to 0.8 eV too deep; formation energies were 0.5 eV off for Schottky and Frenkel pairs, nearly all in halides, and a like calculation of neutral oxygen vacancies was 0.8 eV off; those tests had no larger supercell. All those tests but the oxygen vacancies' had VASP's energies for the supercells, and not our DFT code's. The cells weren't relaxed again in our DFT code, which would usually change the energies only slightly. A capture's relaxation and emission peak are more sensitive to that."}, "notes": ["Charges from +2 to −2 were calculated, in a supercell of 80 atoms whose images lie 10.0 Å apart. There, at one mean-value k-point, away from Γ, VASP relaxed 23 defect structures with PBEsol, and then, with r²SCAN, the best at each charge that the defect held. A relaxation stops, often at its first step in the second functional, once it is predicted to gain under 4 meV more in the first or 8 meV in the second, and that gain is counted. One that runs out of steps may have up to 50 meV left. The size correction (after Kumagai and Oba) uses a static permittivity of 12.3 to 18.0 by axis.", "The remaining notes are on the crystal's structure and ground state.", "The measured crystal that matches it was made under high pressure, and may be only metastable at normal pressure.", "A real form can lie above another if it is made at high pressure or temperature. DFT can also misrank two forms, as r²SCAN puts rutile above anatase, and hcp Co above bcc.", "The gap in r²SCAN is typically 20 to 30% too narrow, by our tests."], "caution": "Some of these results are doubtful; see the notes after them.", "values": {"host_band_gap_eV": 4.62, "stable_charges": [2, 1, 0], "transition_levels": [{"charges": "+2/+1", "above_valence_band_eV": null, "below_conduction_band_eV": null}, {"charges": "+1/0", "above_valence_band_eV": 0.75, "below_conduction_band_eV": 3.87, "kind": "hole localised at the defect"}], "formation_energy_with_fermi_level_at_valence_band_top_eV": {"+2": -0.67, "+1": -0.64, "0": 0.11}, "formation_energy_with_fermi_level_in_mid_gap_eV": 0.11, "growth_for_these_energies": {"favours_the_defect": "most", "chemical_potentials_from_elements_at_0_K_eV": {"Al": -3.37, "Ga": -0.27}, "in_equilibrium_with": ["solid Al₂O₃ from the Materials Project"]}, "unpaired_electrons": {"+2": 0, "+1": 1, "0": 0}, "capture_of_a_carrier": {"charge_before": 1, "captures": "electron", "zero_phonon_line_eV": 3.87, "relaxation_energy_eV": 1.35, "mean_phonon_energy_meV": 56, "huang_rhys_factor": 24.1, "classical_barrier_to_nonradiative_capture_eV": 1.18, "emission_peak_if_radiative_eV": 2.52, "emission_width_at_300_K_eV": 0.72}}, "structure": {"cell": {"a": 4.985, "c": 13.441}, "sites": [["Ga", "12c", 0, 0, 0.1446], ["O", "18e", 0.3036, 0, 0.25]], "relaxed_in": "r²SCAN", "starting_structure": "a measured one from the Crystallography Open Database"}, "ground_state": {"method": "r²SCAN", "program": "our DFT code", "energy_above_hull_meV_per_atom": 18, "magnetic_order": "none"}, "notes_on_the_results": {"notes": ["Aligned by the mean electrostatic potential, HSE06's valence-band top lies 0.80 eV below r²SCAN's, and its conduction-band bottom 0.27 eV above r²SCAN's, whose gap is 3.55 eV with the supercell's settings. Unless it is said below, a deep level stays put while those edges move, so its depth changes by that edge's shift.", "The formation energies and levels are from single points in our DFT code with r²SCAN, at the same k-point, on the structures that VASP relaxed: the perfect cell's and the defect's at charges of +2 and 0, and also as the trapped hole distorts it. The elements' energies are our DFT code's too, as the chemical potentials are. The structures, the spins, the orbitals that decide which states count, the changes in the larger supercell and the relaxation that follows a capture are VASP's. So are r²SCAN's own gap and band edges above, and the energy by which the perfect crystal traps a carrier, which therefore compares only roughly with the energies here.", "With r²SCAN, VASP also relaxed the states that are stable or nearly so in a larger supercell, of 190 atoms whose images lie 13.3 Å apart, and corrected them likewise. That changed their energies by +0.03 eV at +2, 0.00 eV at +1 with the hole trapped and −0.01 eV at 0. The results include those changes, while the structures, the relaxation that follows a capture and any other state's energy are the first cell's. Counting from the valence-band top, the first cell alone gave (+2/+1) unsettled at 0.06 eV; (+1/0) at 0.76 eV.", "The level (+2/+1) isn't settled, since if the localised hole comes out too deep, it comes out too near the valence band. The crossing (+2/0) doesn't depend on that, and lies 0.39 eV above the valence-band top. At the level (+1/0) the hole is localised on a single O (one with 1 Al and 3 Ga neighbours). Its energy is taken from the orbital that it empties, in the distorted cell with that orbital filled, since r²SCAN would spread it out, and moves with the valence-band top from r²SCAN to HSE06.", "At a charge of 0, it has 6 O at 1.87 to 2.00 Å, where Ga had 6 O at 1.93 to 2.07 Å. At a charge of +2, it has 6 O at 1.78 to 2.05 Å, where Ga had 6 O at 1.93 to 2.07 Å, and lies 0.3 Å off the site, and one O atom has moved 0.8 Å off its site. At a charge of +1 the defect has the localised hole. 69% of its orbital is on one O, with 12% on another O nearby. The first O's bond to Al, of 1.87 Å, lengthens by 0.01 Å, and its 3 bonds to Ga, of 1.94 to 2.10 Å, lengthen by between 0.06 and 0.39 Å. The O moves 0.24 Å relative to those neighbours.", "At a charge of +1 the defect can capture an electron from the conduction-band bottom, which frees 3.87 eV. The atoms then move, by 2.4 amu^½ Å in mass-weighted distance, and give 1.35 eV to phonons, so the emission peaks at 2.52 eV. Of that relaxation, 0.37 eV is the correction for the cell's size, mostly for the ions' polarisation beyond it. The motion and its forces are only those within the cell. By the forces that set off that motion, the phonons' mean energy is 56 meV, and so the Huang–Rhys factor is 24. That makes the band 0.65 eV wide at half its height in the cold, and 0.72 eV at 300 K. The two states' parabolas cross 1.2 eV up, which is the classical barrier to capture without light. Any error in HSE06's gap passes into these energies. Stiff modes rule the phonons' mean energy, so the Huang–Rhys factor is a lower bound. In our tests in GaN, this method's emission peaks were 0.15 to 0.9 eV too low.", "By this method a hole also traps itself in the perfect crystal, by 0.56 eV, so no more than the rest of its depth binds it to the defect.", "These numbers aren't settled, and are only for information. Counted from the valence-band top, the runs put the level (+2/+1) at 0.03 eV.", "O₂ is taken as no richer than at 1000 K and 1 bar, and all else is at 0 K. With the Fermi level less than 0.64 eV above the valence-band top its energy is below zero, so it would form until it had pushed the Fermi level back.", "An electron that might trap itself beside it wasn't sought. This Al has no valence electron left to give once the defect's charge is 0, so at +2 the further holes are on the host's atoms, some of which may have formed a new bond. Only the nearest neighbours are listed, so longer bonds may be left out. HSE06 often makes so wide a gap too narrow, by a few tenths of an eV or, in the widest, by over 2 eV, so levels may lie further from one edge or both than is given, and one just inside the true gap may be missed. The edges' error also passes into the formation energies of charged states, and of those with a shallow or localised carrier.", "The remaining notes are on the crystal's structure and ground state.", "The crystal lies 18 meV per atom above another structure of this formula, a measured one (COD 2004987) in space group C2/m."]}, "run_times": {"this_property": ["Our DFT code, r²SCAN single point, 5 runs: from 4 s (10 atoms, 98 k-points) to 30 s (80 atoms, 1 k-point) on 4 vCPUs, summing to 1.7 min.", "Our DFT code, HSE06 single point with band energies (10 atoms, 4×4×4 k-mesh, bands at 1 k-point): 14 s on 16 vCPUs (AMD EPYC).", "Our DFT code, r²SCAN single point with band energies, 2 runs (10 atoms, 6×6×6 k-mesh): 6 s (bands at 4 k-points) and 9 s (bands at 18 k-points) on 4 vCPUs.", "Our DFT code, r²SCAN DFPT Γ-point phonons, permittivity and Born charges with their ground state (10 atoms, 98 k-points, 98-point k-mesh for the density and further k-points of its own for the field's response): 11 s on 16 vCPUs (AMD EPYC).", "pydefect, finite-size charge corrections, 31 runs: 2 to 3 s each on 4 vCPUs, summing to 73 s.", "Its runs, timed or not, include those on the perfect crystal, and any on an element, but not those behind its hull of competing phases."]}}